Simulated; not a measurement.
{"material": "amorphous Ge₃₄Sb₃₁Te₃₅", "nominal_atomic_percent": {"Ge": 34.0, "Sb": 31.0, "Te": 35.0}, "how_its_cells_were_made": "A learned potential (a NEP) cooled 6 melts of about 100 atoms (starting temperature 1200 K) at 0.7 K/ps, under 0.3 GPa, and another, PET-MAD, annealed them. VASP, in r²SCAN+rVV10 without spin, then relaxed each glass's atoms and volume at 0 K. The melts were cooled under a load, which was chosen to bring six trial glasses near their measured densities. So fast a quench leaves more disorder than a real glass has, and the composition may really crystallise or unmix.", "cell": "Number 3 of 6. One cell's values scatter about the glass's.", "atoms_in_the_cell": {"Ge": 33, "Sb": 30, "Te": 34}, "structure": {"method": "A learned potential's quench, last relaxed in r²SCAN+rVV10 by our DFT code.", "cubic_cell_side_angstrom": 14.425, "positions_angstrom": {"Ge": [[8.66, 5.59, 0.03], [9.16, 10.32, 11.02], [4.93, 5.08, 0.21], [1.11, 3.89, 3.19], [7.46, 8.68, 7.9], [9.65, 9.21, 13.2], [2.44, 8.86, 4.88], [12.34, 4.86, 7.54], [1.38, 2.52, 13.74], [12.69, 7.96, 10.55], [3.55, 8.38, 11.83], [10.17, 5.88, 6.9], [12.98, 13.49, 5.17], [2.23, 6.51, 5.57], [9.38, 7.38, 8.67], [1.68, 3.62, 8.57], [0.12, 9.68, 4.78], [9.05, 6.17, 10.78], [12.18, 9.28, 13.63], [3.27, 6.59, 1.58], [1.98, 6.04, 8.07], [8.7, 2.01, 6.75], [8.14, 7.3, 12.78], [12.81, 8.6, 6.21], [9.45, 12.58, 14.06], [10.42, 0.96, 8.24], [3.53, 8.84, 2.64], [10.82, 9.19, 9.52], [0.85, 7.22, 1.02], [13.44, 10.72, 2.77], [4.48, 1.96, 11.94], [12.1, 4.11, 9.87], [14.26, 9.47, 11.86]], "Sb": [[7.82, 13.97, 3.16], [0.98, 12.66, 2.23], [0.19, 12.87, 13.87], [7.85, 3.8, 10.54], [4.86, 2.55, 6.33], [13.99, 11.85, 8.62], [8.71, 3.73, 3.44], [4.01, 2.41, 9.1], [11.53, 5.86, 11.76], [11.33, 4.93, 3.53], [3.28, 11.15, 11.64], [13.54, 0.6, 11.08], [3.87, 7.59, 9.25], [10.69, 7.48, 4.8], [5.71, 10.34, 2.75], [11.62, 10.65, 7.46], [6.69, 9.5, 10.29], [5.0, 1.45, 0.46], [7.95, 4.53, 6.14], [5.15, 11.81, 9.43], [12.84, 2.79, 5.83], [5.63, 7.66, 6.27], [9.39, 12.99, 11.24], [5.72, 11.44, 13.2], [2.82, 0.57, 5.75], [13.89, 7.11, 8.22], [7.54, 8.6, 4.28], [12.96, 0.5, 7.57], [1.25, 3.01, 5.98], [4.03, 10.08, 6.65]], "Te": [[3.29, 4.28, 12.52], [5.15, 13.04, 1.0], [7.55, 3.45, 13.29], [7.25, 5.96, 2.19], [12.03, 11.76, 0.2], [2.1, 10.12, 0.85], [2.46, 1.5, 1.63], [1.32, 9.6, 9.1], [6.62, 0.48, 7.27], [6.39, 13.54, 11.4], [12.34, 12.34, 11.04], [1.26, 7.22, 12.66], [8.65, 10.39, 0.91], [11.17, 5.19, 0.72], [8.35, 10.5, 6.23], [13.58, 0.55, 3.12], [11.35, 11.73, 4.1], [0.05, 4.55, 0.74], [5.58, 5.2, 9.32], [9.89, 0.99, 4.62], [0.74, 12.04, 5.82], [2.35, 0.25, 11.99], [9.35, 0.42, 0.97], [4.87, 12.02, 4.8], [10.68, 1.97, 10.7], [5.96, 1.68, 3.19], [13.24, 0.92, 13.93], [2.64, 14.29, 8.49], [9.18, 13.15, 8.32], [14.38, 6.16, 4.36], [3.62, 5.04, 3.76], [12.41, 8.49, 1.73], [0.15, 3.63, 10.71], [5.5, 7.6, 13.64]]}}, "density": {"method": "The volume that VASP's r²SCAN+rVV10 gave after the learned potential's quench.", "known_error": "It was about 4% under the measured density in 32 chalcogenide glasses and films.", "g_per_cm3": 5.75}, "thermal_conductivity": {"method": "Calculated by the harmonic theory of Allen and Feldman, in r²SCAN+rVV10 without spin, by our plane-wave PAW DFT code. That relaxed the cell's atoms again at its volume, to 0.003 eV/Å, and found its force constants by perturbation theory, at 300 eV and Γ. They were interpolated to 4×4×4 wavevectors. The long-ranged forces of the Born charges are left out in this cell, where the filled and empty levels at that k-point, which may be a defect's, lie within 0.5 eV, and the levels there are smeared by 0.05 eV. A mode's diffusivity sums its couplings to the others by the heat flux, and we gave that sum's delta function a Gaussian's standard deviation of 0.33 meV, which is four spacings of the lower half of the modes. The modes have Bose–Einstein statistics, and the structure is frozen at every temperature. Anharmonicity, the long free paths of sound waves, any electrons' heat and a film's interfaces are left out.", "known_error": "It usually reads low, and it failed its check on changes. For about 35 chalcogenide glasses and films at room temperature, it gave a median of about 0.75 of the measured value, and 0.6 to 1.15 for eight in ten. Most bulk selenides read about 0.7, as did Ge₂Sb₂Te₅, the best-measured film, while one laboratory's films and two Te-rich glasses mostly read high. It followed the changes among bulk Ge–Ga–Se glasses, but among like tellurides it did worse than assuming none. Other temperatures are unchecked, and many such glasses soften or crystallise below 600 K.", "at_300_k_w_per_m_k": 0.17, "along_x_y_and_z_at_300_k_w_per_m_k": [0.17, 0.159, 0.181], "by_temperature_w_per_m_k": {"100 K": 0.158, "150 K": 0.165, "200 K": 0.168, "250 K": 0.169, "300 K": 0.17, "400 K": 0.171, "500 K": 0.171, "600 K": 0.171}}, "run_times": ["r²SCAN+rVV10 relaxation, perturbation theory and Allen–Feldman sums in our DFT code (97 atoms): 901 s on 16 vCPUs (AMD EPYC)."]}